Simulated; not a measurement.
{"formula": "ZrTiCo", "space_group": "P2_1/m", "property": "plasma frequency and Fermi velocity", "method": {"name": "r²SCAN", "program": "The DFT code and BoltzTraP2 26.3.1", "known_error": "In our tests on 28 metals, its plasma frequencies missed the measured ones by 13% in the median and were mostly too high, most of all in the magnets Fe and FeSn, at 1.7 and 2.6 times the measured."}, "notes": ["BoltzTraP2 interpolated the bands from 11368 irreducible k-points. The sums over the Fermi surface are at 300 K, without spin–orbit coupling. The plasma frequency is Drude's, unscreened. All electrons are taken to have one mean free path λ, which isn't calculated. Correlations that make electrons heavier are left out.", "The remaining notes are on the crystal's structure and ground state.", "r²SCAN puts the magnetic metals Cr, Fe and Co too low in energy beside many of their compounds, so one that has been made can seem unstable, most of all where that element is among its competing phases."], "values": {"plasma_frequency_eV": 2.29, "rms_fermi_velocity_1e5_m_per_s": 2.03, "resistivity_times_mean_free_path_1e-16_ohm_m2": 20.7, "lowest_plasma_frequency_eV": 1.74, "highest_plasma_frequency_eV": 2.71, "resistivity_times_mean_free_path_along_best_axis_1e-16_ohm_m2": 15.6, "resistivity_times_mean_free_path_along_worst_axis_1e-16_ohm_m2": 34.1}, "structure": {"cell": {"a": 5.117, "b": 3.926, "c": 5.35, "beta": 107.56}, "sites": [["Zr", "2e", 0.0718, 0.25, 0.2665], ["Ti", "2e", 0.4507, 0.25, 0.8149], ["Co", "2e", 0.6394, 0.25, 0.4383]], "relaxed_in": "r²SCAN", "starting_structure": "a calculated one from the Alexandria database"}, "ground_state": {"method": "r²SCAN", "program": "dft", "energy_above_hull_meV_per_atom": 147, "magnetic_order": "none"}, "notes_on_the_results": {"notes": ["The plasma frequency is 2.71 eV along b, 2.31 at 12° from [10−1] and 1.74 at 10° from [101], with a root mean square of 2.29. On their own k-mesh, these sums have 0.83 states per eV and atom at the Fermi level.", "The resistivity times λ is 15.6 × 10⁻¹⁶ Ω m² along b, 19.4 at 12° from [10−1] and 34.1 at 9° from [101], with a harmonic mean of 20.7.", "The remaining notes are on the crystal's structure and ground state.", "Another structure of this formula, one from Alexandria in space group Imma, lies 84 meV per atom below the crystal."]}, "run_times": {"this_property": ["r²SCAN single point with band energies (6 atoms, 440 k-points, bands at 217 k-points): 24 s on 4 vCPUs (Intel Xeon).", "r²SCAN single point with band energies, 15 runs (6 atoms, 440 k-points): from 7 s (bands at 320 k-points) to 44 s (bands at 1,894 k-points) on 16 vCPUs, summing to 4.5 min.", "BoltzTraP2, band interpolation and Boltzmann transport, 3 runs (6 atoms, 6 bands): from 6 s (217 irreducible k-points) to 13 s (1,469 irreducible k-points) on 4 vCPUs (Intel Xeon), summing to 25 s.", "BoltzTraP2, band interpolation and Boltzmann transport, 2 runs (6 atoms, 6 bands): 37 s (3,996 irreducible k-points) and 6.8 min (11,368 irreducible k-points) on 32 vCPUs (AMD EPYC).", "Together these used 5.2 vCPU-hours."]}}